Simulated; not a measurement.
{"formula": "MnAlO4", "space_group": "I4_1md", "property": "relaxed structure and formation energy", "method": {"name": "r²SCAN+U (U = 1.7 eV on Mn)", "program": "dft", "known_error": "On oxides and halides with a U in our tests, it missed measured formation enthalpies by 0.03 eV per atom and volumes by 1% on average. Its competing phases and elements may have used any of our builds. Put on one zero, their energies agreed within 0.13 meV per atom in nine of ten, but about one magnetic run in fifty ended in another state."}, "notes": ["A learned potential took the relaxation's first steps, and DFT finished it. No distortion of lower symmetry was looked for, except any that an order of spins or orbitals brings, so the crystal may be unstable against one.", "The hull is built from a list of measured and predicted phases of these elements, in the same method. Most of those were relaxed by a learned potential and then loosely by DFT, which in a few left the potential's cell as it was.", "The energies of the metals with a U, and of O₂, F₂ and Cl₂, each have a shift that is fitted to measured formation enthalpies.", "The states at the Fermi level are averaged over about 0.1 eV.", "A label such as O1 counts that element's sites, in the structure's order.", "The formation energy is relative to Mn's fitted energy, fcc Al and O₂'s fitted energy.", "Our list of phases has no other structure of this formula, so none was compared.", "r²SCAN+U can choose the wrong magnetic order, or give one to a crystal that really has none."], "caution": "Some of these results are doubtful; see the notes after them.", "values": {"formation_energy_eV_per_atom": -2.208, "energy_above_hull_meV_per_atom": 125, "band_gap_eV": 0.0, "states_at_fermi_level_per_eV_per_atom": 0.32, "unenhanced_sommerfeld_coefficient_mJ_per_K2_per_mol_of_atoms": 0.74, "density_g_per_cm3": 4.42, "volume_Å3_per_atom": 9.14, "magnetic_order": "ferromagnetic", "kind_of_order_is_decided_in_this_method": true, "net_moment_μB_per_formula_unit": 2.0, "dimensions_of_bonding": 3, "is_polar": true, "nearest_neighbours_Å": {"Mn–O": 1.85, "Al–O": 1.87}, "neighbours": {"Mn": "6 O (2 at 1.85, 2 at 1.89 and 2 at 1.90 Å) [MnO₆ octahedron, angles 79 to 99°]", "Al": "6 O (2 at 1.87 and 4 at 1.88 Å) [AlO₆ octahedron, angles 80 to 99°]", "O1": "1 Mn at 1.85 Å and 2 Al at 1.87 and 1.88 Å", "O2": "1 Al at 1.88 Å and 2 Mn at 1.89 and 1.90 Å"}, "shortest_distances_of_other_pairs_Å": {"Mn–Al": 2.81, "Mn–Mn": 3.41, "Al–Al": 3.41}, "lowest_mixture_of_other_formulas": [{"formula": "MnO2", "space_group": "P4_2/mnm", "share_of_atoms": 0.5, "formation_energy_eV_per_atom": -1.836, "structure_is_from": "the Materials Project"}, {"formula": "Al2O3", "space_group": "R-3c", "share_of_atoms": 0.417, "formation_energy_eV_per_atom": -3.397, "structure_is_from": "the Materials Project"}, {"formula": "O2", "share_of_atoms": 0.083}], "energy_above_that_mixture_meV_per_atom": 125}, "structure": {"cell": {"a": 6.2, "c": 5.708}, "sites": [["Mn", "4a", 0, 0, 0], ["Al", "4a", 0, 0, 0.4919], ["O", "8b", 0, 0.302, 0.4935], ["O", "8b", 0, 0.3046, 0.9942]], "relaxed_in": "r²SCAN+U (U = 1.7 eV on Mn)", "before_relaxation": {"source": "a calculated one from the Alexandria database", "space_group": "I4_1md", "cell": {"a": 6.286, "c": 5.806}, "sites": [["Mn", "4a", 0, 0, 0], ["Al", "4a", 0, 0, 0.4907], ["O", "8b", 0, 0.3017, 0.4961], ["O", "8b", 0, 0.3057, 0.9921]]}}, "notes_on_the_results": {"notes": ["Through its 6 O, Mn shares edges with 2 Al, and corners with 4 Mn (Mn–O–Mn 129°) and 4 Al. Through its 6 O, Al shares edges with 2 Mn, and corners with 4 Mn and 4 Al (Al–O–Al 131°).", "Occupations of the d shells' natural orbitals, out of 1 for each spin, with U = 1.7 eV on Mn: Mn, majority 0.99, 0.97, 0.93, 0.51, 0.50 and minority 0.34, 0.32, 0.14, 0.13, 0.09.", "The electrons with a U may settle in several states, and this is the lowest that a search found in this cell.", "The crystal comes out as a metal with its U, which suits insulators: a U favours moments, and an order of charges or orbitals that would open a gap can be missed."]}, "run_times": {"relaxation_and_ground_state": ["The learned potential PET-OMat, first guess at the structure, which DFT may not use (12 atoms): 8 s on 4 vCPUs (Intel Xeon).", "r²SCAN+U single point, 17 runs (12 atoms): from 7 s (45 k-points, spin-polarised, light settings) to 22 s (5×5×5 k-mesh, spin-polarised) on 4 vCPUs (AMD EPYC), summing to 3.6 min.", "r²SCAN+U single point, 11 runs (spin-polarised): from 13 s (12 atoms, 768 k-points) to 74 s (48 atoms, 210 k-points) on 16 vCPUs (AMD EPYC), summing to 4.5 min.", "r²SCAN+U search for the lowest filling of the orbitals, 2 runs (12 atoms, 3×3×3 k-mesh, spin-polarised, light settings): 7 to 8 s each on 4 vCPUs (AMD EPYC).", "r²SCAN+U relaxation, 3 runs (spin-polarised): from 10 s (12 atoms, 7×7×7 k-mesh, 6 steps) to 81 s (48 atoms, 100 k-points, 7 steps) on 16 vCPUs (AMD EPYC), summing to 2.3 min.", "r²SCAN+U single point with band energies, 3 runs (12 atoms, 768 k-points, spin-polarised): from 11 s (bands at 18 k-points) to 21 s (bands at 197 k-points) on 16 vCPUs (AMD EPYC), summing to 43 s.", "Together these used 2.3 vCPU-hours."]}}